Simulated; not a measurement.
{"series": "Ions by the loss of X from PbX, in the gas", "what_changes": "the ligand X", "about": "These values are gathered from the members' own records, and the series may have further members that aren't given here. A pair of members is compared in the methods that have both. The methods disagree on it if two put it in opposite orders, each by more than any stated margin, and it's otherwise too close to tell if one is within that margin. Signs are counted likewise. A percentage is null where the mean size is within the margin. Agreement between methods doesn't show that they're right.", "quantities": [{"quantity": "the threshold at 0 K of dissociative attachment, with the electron on what is lost, in eV", "methods_and_checks": ["A threshold is the least energy that an electron has to bring for the parts at rest, with no barrier or resonance calculated, and a negative one means that the step gives out energy. Single points in PySCF, in a triple-zeta basis with diffuse functions (quadruple zeta for CCSD(T)), on ωB97X-D3(BJ) structures, with a shared spin–orbit shift and, unless the value is vertical, zero-point energy. A member may never have been made. Each ion has the lowest form that any start reached. Other isomers weren't searched for, and may lie lower. Thresholds of attachment aren't checked against measurements."], "members": [{"member": "e⁻ + PbH → Pb + H⁻ (X = H)", "note": "One determinant may give only part of the spin–orbit lowering of the free Pb, so thresholds that produce it may be too high.", "ωB97M-V": 1.22, "PBE0-D3(BJ)": 1.32, "r²SCAN-D4": 1.27, "B2GP-PLYP-D3(BJ)": 1.36, "CCSD(T)": 1.22}, {"member": "e⁻ + PbMe → Pb + CH3⁻ (X = Me)", "note": "One determinant may give only part of the spin–orbit lowering of the free Pb, so thresholds that produce it may be too high.", "ωB97M-V": 1.57, "PBE0-D3(BJ)": 1.66, "r²SCAN-D4": 1.58, "B2GP-PLYP-D3(BJ)": 1.63, "CCSD(T)": 1.53}, {"member": "e⁻ + PbF → Pb + F⁻ (X = F)", "note": "One determinant may give only part of the spin–orbit lowering of the free Pb, so thresholds that produce it may be too high.", "ωB97M-V": 0.8, "PBE0-D3(BJ)": 0.81, "r²SCAN-D4": 0.9, "B2GP-PLYP-D3(BJ)": 0.76, "CCSD(T)": 0.77}, {"member": "e⁻ + PbCl → Pb + Cl⁻ (X = Cl)", "note": "One determinant may give only part of the spin–orbit lowering of the free Pb, so thresholds that produce it may be too high.", "ωB97M-V": -0.29, "PBE0-D3(BJ)": -0.21, "r²SCAN-D4": -0.21, "B2GP-PLYP-D3(BJ)": -0.22, "CCSD(T)": -0.3}, {"member": "e⁻ + PbBr → Pb + Br⁻ (X = Br)", "note": "One determinant may give only part of the spin–orbit lowering of the free Pb, so thresholds that produce it may be too high.", "ωB97M-V": -0.47, "PBE0-D3(BJ)": -0.38, "r²SCAN-D4": -0.39, "B2GP-PLYP-D3(BJ)": -0.35, "CCSD(T)": -0.5}, {"member": "e⁻ + Pb(OH) → Pb + OH⁻ (X = OH, hydroxo)", "note": "One determinant may give only part of the spin–orbit lowering of the free Pb, so thresholds that produce it may be too high.", "ωB97M-V": 1.13, "PBE0-D3(BJ)": 1.19, "r²SCAN-D4": 1.23, "B2GP-PLYP-D3(BJ)": 1.13, "CCSD(T)": 1.08}], "agreement": {"margin": 0.05, "all methods": {"on_each_member's_sign": {"agree": 6, "disagree": 0}, "on_each_pair's_order": {"agree": 14, "disagree": 0, "too_close_to_tell": 1}}, "PBE0-D3(BJ) against ωB97M-V": {"on_each_member's_sign": {"agree": 6, "disagree": 0}, "on_each_pair's_order": {"agree": 15, "disagree": 0}, "mean_difference": 0.0717, "mean_absolute_difference_as_percent_of_the_mean_size": 7.8, "mean_absolute_difference_in_changes_between_members_as_percent_of_their_mean_size": 3.7}, "r²SCAN-D4 against ωB97M-V": {"on_each_member's_sign": {"agree": 6, "disagree": 0}, "on_each_pair's_order": {"agree": 14, "disagree": 0, "too_close_to_tell": 1}, "mean_difference": 0.07, "mean_absolute_difference_as_percent_of_the_mean_size": 7.7, "mean_absolute_difference_in_changes_between_members_as_percent_of_their_mean_size": 4.0}, "B2GP-PLYP-D3(BJ) against ωB97M-V": {"on_each_member's_sign": {"agree": 6, "disagree": 0}, "on_each_pair's_order": {"agree": 15, "disagree": 0}, "mean_difference": 0.0583, "mean_absolute_difference_as_percent_of_the_mean_size": 7.8, "mean_absolute_difference_in_changes_between_members_as_percent_of_their_mean_size": 8.4}, "CCSD(T) against ωB97M-V": {"on_each_member's_sign": {"agree": 6, "disagree": 0}, "on_each_pair's_order": {"agree": 15, "disagree": 0}, "mean_difference": -0.0267, "mean_absolute_difference_as_percent_of_the_mean_size": 2.9, "mean_absolute_difference_in_changes_between_members_as_percent_of_their_mean_size": 2.3}}}, {"quantity": "the threshold at 0 K of dissociative ionisation, in eV", "methods_and_checks": ["A threshold is the least energy that an electron has to bring for the parts at rest, with no barrier or resonance calculated, and a negative one means that the step gives out energy. Single points in PySCF, in a triple-zeta basis with diffuse functions (quadruple zeta for CCSD(T)), on ωB97X-D3(BJ) structures, with a shared spin–orbit shift and, unless the value is vertical, zero-point energy. A member may never have been made. Each ion has the lowest form that any start reached. Other isomers weren't searched for, and may lie lower. The check that follows covers only the members that are marked as within it. On 16 measured thresholds of dissociative ionisation (of halomethanes, three hydrides and three carbonyls), ωB97M-V is off by a mean of 0.25 eV (2.1%), which passes the limit of 3% that was set beforehand, as do its trends."], "members": [{"member": "e⁻ + PbH → Pb⁺ + H + 2 e⁻ (X = H)", "ωB97M-V": 8.9, "PBE0-D3(BJ)": 8.93, "r²SCAN-D4": 9.05, "B2GP-PLYP-D3(BJ)": 8.81, "CCSD(T)": 8.92}, {"member": "e⁻ + PbMe → Pb⁺ + CH3 + 2 e⁻ (X = Me)", "ωB97M-V": 8.55, "PBE0-D3(BJ)": 8.61, "r²SCAN-D4": 8.56, "B2GP-PLYP-D3(BJ)": 8.52, "CCSD(T)": 8.57}, {"member": "e⁻ + PbF → Pb⁺ + F + 2 e⁻ (X = F)", "ωB97M-V": 11.05, "PBE0-D3(BJ)": 11.06, "r²SCAN-D4": 11.29, "B2GP-PLYP-D3(BJ)": 11.05, "CCSD(T)": 11.1}, {"member": "e⁻ + PbCl → Pb⁺ + Cl + 2 e⁻ (X = Cl)", "ωB97M-V": 10.22, "PBE0-D3(BJ)": 10.33, "r²SCAN-D4": 10.47, "B2GP-PLYP-D3(BJ)": 10.23, "CCSD(T)": 10.21}, {"member": "e⁻ + PbBr → Pb⁺ + Br + 2 e⁻ (X = Br)", "ωB97M-V": 9.68, "PBE0-D3(BJ)": 9.91, "r²SCAN-D4": 10.04, "B2GP-PLYP-D3(BJ)": 9.82, "CCSD(T)": 9.75}, {"member": "e⁻ + Pb(OH) → Pb⁺ + OH + 2 e⁻ (X = OH, hydroxo)", "ωB97M-V": 9.76, "PBE0-D3(BJ)": 9.79, "r²SCAN-D4": 9.95, "B2GP-PLYP-D3(BJ)": 9.81, "CCSD(T)": 9.85}], "agreement": {"margin": 0.05, "all methods": {"on_each_member's_sign": {"agree": 6, "disagree": 0}, "on_each_pair's_order": {"agree": 14, "disagree": 1}}, "PBE0-D3(BJ) against ωB97M-V": {"on_each_member's_sign": {"agree": 6, "disagree": 0}, "on_each_pair's_order": {"agree": 14, "disagree": 1}, "mean_difference": 0.0783, "mean_absolute_difference_as_percent_of_the_mean_size": 0.8, "mean_absolute_difference_in_changes_between_members_as_percent_of_their_mean_size": 8.3}, "r²SCAN-D4 against ωB97M-V": {"on_each_member's_sign": {"agree": 6, "disagree": 0}, "on_each_pair's_order": {"agree": 14, "disagree": 1}, "mean_difference": 0.2, "mean_absolute_difference_as_percent_of_the_mean_size": 2.1, "mean_absolute_difference_in_changes_between_members_as_percent_of_their_mean_size": 12.7}, "B2GP-PLYP-D3(BJ) against ωB97M-V": {"on_each_member's_sign": {"agree": 6, "disagree": 0}, "on_each_pair's_order": {"agree": 14, "disagree": 0, "too_close_to_tell": 1}, "mean_difference": 0.0133, "mean_absolute_difference_as_percent_of_the_mean_size": 0.6, "mean_absolute_difference_in_changes_between_members_as_percent_of_their_mean_size": 8.5}, "CCSD(T) against ωB97M-V": {"on_each_member's_sign": {"agree": 6, "disagree": 0}, "on_each_pair's_order": {"agree": 15, "disagree": 0}, "mean_difference": 0.04, "mean_absolute_difference_as_percent_of_the_mean_size": 0.4, "mean_absolute_difference_in_changes_between_members_as_percent_of_their_mean_size": 4.1}}}, {"quantity": "the threshold at 0 K of dissociative attachment, with the electron on what remains, in eV", "methods_and_checks": ["A threshold is the least energy that an electron has to bring for the parts at rest, with no barrier or resonance calculated, and a negative one means that the step gives out energy. Single points in PySCF, in a triple-zeta basis with diffuse functions (quadruple zeta for CCSD(T)), on ωB97X-D3(BJ) structures, with a shared spin–orbit shift and, unless the value is vertical, zero-point energy. A member may never have been made. Each ion has the lowest form that any start reached. Other isomers weren't searched for, and may lie lower. Thresholds of attachment aren't checked against measurements."], "members": [{"member": "e⁻ + PbH → Pb⁻ + H (X = H)", "ωB97M-V": 1.56, "PBE0-D3(BJ)": 1.35, "r²SCAN-D4": 1.28, "B2GP-PLYP-D3(BJ)": 1.43, "CCSD(T)": 1.4}, {"member": "e⁻ + PbMe → Pb⁻ + CH3 (X = Me)", "ωB97M-V": 1.21, "PBE0-D3(BJ)": 1.04, "r²SCAN-D4": 0.79, "B2GP-PLYP-D3(BJ)": 1.14, "CCSD(T)": 1.04}, {"member": "e⁻ + PbF → Pb⁻ + F (X = F)", "ωB97M-V": 3.71, "PBE0-D3(BJ)": 3.48, "r²SCAN-D4": 3.52, "B2GP-PLYP-D3(BJ)": 3.67, "CCSD(T)": 3.58}, {"member": "e⁻ + PbCl → Pb⁻ + Cl (X = Cl)", "ωB97M-V": 2.88, "PBE0-D3(BJ)": 2.76, "r²SCAN-D4": 2.7, "B2GP-PLYP-D3(BJ)": 2.85, "CCSD(T)": 2.69}, {"member": "e⁻ + PbBr → Pb⁻ + Br (X = Br)", "ωB97M-V": 2.34, "PBE0-D3(BJ)": 2.33, "r²SCAN-D4": 2.27, "B2GP-PLYP-D3(BJ)": 2.44, "CCSD(T)": 2.23}, {"member": "e⁻ + Pb(OH) → Pb⁻ + OH (X = OH, hydroxo)", "ωB97M-V": 2.41, "PBE0-D3(BJ)": 2.22, "r²SCAN-D4": 2.18, "B2GP-PLYP-D3(BJ)": 2.43, "CCSD(T)": 2.32}], "agreement": {"margin": 0.05, "all methods": {"on_each_member's_sign": {"agree": 6, "disagree": 0}, "on_each_pair's_order": {"agree": 14, "disagree": 1}}, "PBE0-D3(BJ) against ωB97M-V": {"on_each_member's_sign": {"agree": 6, "disagree": 0}, "on_each_pair's_order": {"agree": 14, "disagree": 1}, "mean_difference": -0.155, "mean_absolute_difference_as_percent_of_the_mean_size": 6.6, "mean_absolute_difference_in_changes_between_members_as_percent_of_their_mean_size": 8.4}, "r²SCAN-D4 against ωB97M-V": {"on_each_member's_sign": {"agree": 6, "disagree": 0}, "on_each_pair's_order": {"agree": 14, "disagree": 1}, "mean_difference": -0.228, "mean_absolute_difference_as_percent_of_the_mean_size": 9.7, "mean_absolute_difference_in_changes_between_members_as_percent_of_their_mean_size": 12.6}, "B2GP-PLYP-D3(BJ) against ωB97M-V": {"on_each_member's_sign": {"agree": 6, "disagree": 0}, "on_each_pair's_order": {"agree": 14, "disagree": 0, "too_close_to_tell": 1}, "mean_difference": -0.025, "mean_absolute_difference_as_percent_of_the_mean_size": 2.8, "mean_absolute_difference_in_changes_between_members_as_percent_of_their_mean_size": 8.7}, "CCSD(T) against ωB97M-V": {"on_each_member's_sign": {"agree": 6, "disagree": 0}, "on_each_pair's_order": {"agree": 15, "disagree": 0}, "mean_difference": -0.142, "mean_absolute_difference_as_percent_of_the_mean_size": 6.0, "mean_absolute_difference_in_changes_between_members_as_percent_of_their_mean_size": 4.3}}}]}